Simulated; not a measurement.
{"formula": "Ca3Al3TaSi2O14", "space_group": "P321", "property": "relaxed structure and formation energy", "method": {"name": "r²SCAN", "program": "dft", "known_error": "On oxides and halides in our tests, it missed measured formation enthalpies by 0.07 eV per atom and volumes by 1% on average. Its competing phases and elements may have used any of our builds. Put on one zero, their energies agreed within 0.13 meV per atom in nine of ten, but about one magnetic run in fifty ended in another state."}, "notes": ["A learned potential took the relaxation's first steps, and DFT finished it. No distortion of lower symmetry was looked for, except any that an order of spins or orbitals brings, so the crystal may be unstable against one.", "The values with spin–orbit coupling rest on a further run, with no atom moved. All the others leave it out.", "The hull is built from a list of measured and predicted phases of these elements, in the same method. Most of those were relaxed by a learned potential and then loosely by DFT, which in a few left the potential's cell as it was.", "In our tests the cohesive energies of 22 transition metals missed by 0.4 eV per atom on average, and a compound carries its elements' errors in proportion.", "A label such as O1 counts that element's sites, in the structure's order.", "Our list of phases has no other structure of this formula, so none was compared.", "In a wide-gap oxide of Ti, V, Nb, Ta, Mo or W, the gap in r²SCAN is typically 0 to 15% below the measured edge of absorption, by our tests."], "structure": {"cell": {"a": 8.019, "c": 4.909}, "sites": [["Ca", "3e", 0.4231, 0, 0], ["Al", "3f", 0.7428, 0, 0.5], ["Ta", "1a", 0, 0, 0], ["Si", "2d", "1/3", "2/3", 0.4559], ["O", "2d", "1/3", "2/3", 0.7814], ["O", "6g", 0.0917, 0.2269, 0.7586], ["O", "6g", 0.1551, 0.6834, 0.3198]], "relaxed_in": "r²SCAN", "before_relaxation": {"source": "a calculated one from the Materials Cloud three-dimensional crystals database, as copied in the data set Massive Atomic Diversity", "space_group": "P321", "cell": {"a": 7.987, "c": 4.917}, "sites": [["Ca", "3e", 0.424, 0, 0], ["Al", "3f", 0.746, 0, 0.5], ["Ta", "1a", 0, 0, 0], ["Si", "2d", "1/3", "2/3", 0.455], ["O", "2d", "1/3", "2/3", 0.7823], ["O", "6g", 0.0867, 0.2267, 0.7579], ["O", "6g", 0.1535, 0.6831, 0.3163]]}}, "values": {"formation_energy_eV_per_atom": -3.304, "energy_above_hull_meV_per_atom": 13, "cohesive_energy_eV_per_atom": 6.53, "band_gap_eV": 5.28, "gap_is_direct": false, "least_direct_gap_eV": 5.36, "density_g_per_cm3": 4.02, "volume_Å3_per_atom": 11.89, "magnetic_order": "none", "formation_energy_with_spin_orbit_eV_per_atom": -3.303, "band_gap_with_spin_orbit_eV": 5.23, "least_direct_gap_with_spin_orbit_eV": 5.3, "dimensions_of_bonding": 3, "is_polar": false, "nearest_neighbours_Å": {"Si–O": 1.6, "Al–O": 1.76, "Ta–O": 1.98, "Ca–O": 2.36}, "neighbours": {"Ca": "8 O at 2.36 to 2.84 Å", "Al": "4 O (2 at 1.76 and 2 at 1.77 Å) [AlO₄ tetrahedron, angles 103 to 127°]", "Ta": "6 O at 1.98 Å [TaO₆ octahedron, angles 86 to 100°]", "Si": "4 O (1 at 1.60 and 3 at 1.64 Å) [SiO₄ tetrahedron, angles 105 to 114°]", "O1": "1 Si at 1.60 Å and 3 Ca at 2.62 Å", "O2": "1 Al at 1.76 Å, 1 Ta at 1.98 Å (Al–O–Ta 118°) and 1 Ca at 2.36 Å", "O3": "1 Si at 1.64 Å, 1 Al at 1.77 Å (Si–O–Al 125°) and 2 Ca at 2.40 and 2.84 Å"}, "shortest_distances_of_other_pairs_Å": {"Al–Si": 3.03, "Al–Ta": 3.21, "Ca–Si": 3.28, "Ca–Ta": 3.39, "Ca–Al": 3.55, "Al–Al": 3.57}, "lowest_mixture_of_other_formulas": [{"formula": "Ca3Al2Si3O12", "space_group": "Ia-3d", "share_of_atoms": 0.58, "formation_energy_eV_per_atom": -3.313, "structure_is_from": "the Materials Project"}, {"formula": "Al2O3", "space_group": "R-3c", "share_of_atoms": 0.145, "formation_energy_eV_per_atom": -3.308, "structure_is_from": "the Materials Project"}, {"formula": "Ca2AlTaO6", "space_group": "P2_1/c", "share_of_atoms": 0.145, "formation_energy_eV_per_atom": -3.365, "structure_is_from": "OQMD"}, {"formula": "CaTa2O6", "space_group": "Pnma", "share_of_atoms": 0.13, "formation_energy_eV_per_atom": -3.29, "structure_is_from": "the Materials Project"}], "energy_above_that_mixture_meV_per_atom": 13}, "measured": ["Measured: density 4.04 g/cm³ (langasite type, single crystal, 298 K)."], "notes_on_the_results": {"notes": ["Through its 8 O, Ca shares edges with 4 Ca, 1 Ta and 2 Si, and corners with 6 Al and 2 Si. Through its 4 O, Al shares corners with 6 Ca, 2 Ta and 2 Si. Through its 6 O, Ta shares edges with 3 Ca, and corners with 6 Al. Through its 4 O, Si shares edges with 3 Ca, and corners with 3 Ca and 3 Al.", "The formation energy is relative to fcc Ca, fcc Al, bcc Ta, diamond Si and O₂ molecules.", "No moments survive from a start with parallel spins.", "The band gap is indirect, from a point near k = (0, 0, 0.33) to Γ. The least direct gap lies at Γ. Here k is in the reciprocal axes of the conventional cell."]}, "run_times": {"relaxation_and_ground_state": ["The learned potential PET-MAD, first guess at the structure, which DFT may not use (23 atoms): 12 s on 4 vCPUs (AMD EPYC).", "r²SCAN single point, 3 runs (23 atoms): from 12 s (36 k-points) to 17 s (180 k-points) on 4 vCPUs (AMD EPYC), summing to 45 s.", "r²SCAN relaxation (23 atoms, 36 k-points, 4 steps): 11 s on 4 vCPUs (AMD EPYC).", "r²SCAN single point with band energies (23 atoms, 36 k-points, bands at 55 k-points): 14 s on 16 vCPUs (AMD EPYC).", "r²SCAN single point with band energies (23 atoms, 36 k-points, bands at 20 k-points): 21 s on 4 vCPUs (AMD EPYC).", "r²SCAN+SOC single point with band energies (23 atoms, 36 k-points, bands at 9 k-points): 19 s on 16 vCPUs (AMD EPYC).", "Together these used 15 vCPU-minutes."]}}